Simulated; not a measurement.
{"what": "The passage of one Co atom through monolayer 1T-TiS₂ with two S vacancies, one in each face and as close as they can be.", "series": ["Metals through monolayer 1T-TiS₂ with two S vacancies, one in each face and as close as they can be (the metal changes)", "Co through openings in monolayer 1T-TiS₂ (the opening changes)", "Co through sheets with two chalcogen vacancies, one in each face and as close as they can be (the sheet changes)"], "method": "Plane-wave PAW DFT in our DFT code, with a smooth cutoff about 510 eV, Gaussian smearing of 0.05 eV, a dipole correction and a search for lower electronic states at each minimum and top. Structures, and every value that names no other method, are from r²SCAN+rVV10 on a shifted 2×2 k-mesh, at its own lattice constant. The values of HSE06+rVV10, rev-vdW-DF2, RPBE are single points at those structures, and not their own minima or saddles. HSE06's rVV10 has our DFT code's own fitted damping. RPBE has no dispersion. Each value under energies includes the change that r²SCAN+rVV10 gave on a shifted 4×4 k-mesh. The periodic cell is neutral, with one guest, and the sheet free-standing, with no substrate, metal film or field. Energies are static, with no zero-point or thermal terms, and with collinear spin and no spin–orbit coupling.", "search": "The learned potential PET-MAD-S 1.6 proposed the structures: it dropped the atom on up to ten spots of each face (or of one, where they're alike) and put it at 16 random places in the sheet, all within 3.2 Å of the defect's middle, and relaxed 10 ways through, of which 1 had its minima relaxed in DFT. The minima and tops given here were then relaxed in r²SCAN+rVV10, with every atom free and the cell fixed, the tops by a climbing elastic band. The atom was also dropped into the widest channel, and straight over the potential's best landing, in r²SCAN+rVV10 itself. The path is the lowest over all those hops, which may be joined through copies by symmetry. Hops that looked far lower than the highest weren't climbed. No path was tried on which the atom stays behind in place of one of the sheet's, so a lower route may exist. The landings and the path were chosen on the coarser k-mesh. In choosing the deepest minimum, one more within 0.15 eV of the lowest was also compared on the finer one.", "lab_check": "The barriers are unchecked, as we found no measured one for a metal's passage through a known opening. Against related measurements, mostly on supported sheets or bulk crystals, r²SCAN+rVV10 missed two of our marks. Taking a top under the free atom's energy plus 0.3 eV as passable, it gave 4 of 5 reported outcomes (3 of them inferred with DFT's help), but not the only one that was blocked, Au at bilayer silica. For K on graphene it gave a binding 46% (0.46 eV) stronger, and a height just over 7% lower, than those on graphite, against marks of 25% and 7%. It met our marks on 6 bond lengths in graphene's holes (1.2% off on average; 4 are EXAFS fits of N-doped carbon powders) and on adatoms' sites and magnetism (5 of 6 right, but not Co's site).", "known_errors": "The search can miss a lower path or minimum. A second one, with other random starts and twice the effort, moved 5 of 58 random cases' barriers by over 0.1 eV: one down by 0.4 eV (53%), and four up by 8 to 14%. Another learned potential led DFT to a barrier over 0.1 eV lower in 2 of 27 (by 4 to 5%), and to such a deeper minimum in 1 of 28 (by 7% of its binding). Cells about twice as large moved 10 barriers by 0.05 eV on average (1.5% of their mean, but 45% of the smallest), and their binding energies by up to 7%, though the cases that depend most on the k-mesh weren't among them. In 4 cases VASP, on the same structures, differed by up to 0.02 eV in the barrier (at most 8%) and up to 0.13 eV in the binding energy (29% of that one).", "definitions": "A minimum counts if the guest has pulled none of the sheet's atoms from its place and lies within 4.0 Å of the defect's axis, or else only where no other was found. A landing is the lowest such one that an atom dropped from that side relaxed into, which can lie within the sheet, or at which the proposed paths stopped at over 1.9 Å from the middle on that side, if the way from there has the same top. A barrier is the path's top over that landing, so it leaves out the energy to get away again afterwards. The binding energy is the free atom's and the empty sheet's, less that of the deepest minimum that counts, which needn't lie on the path. A height is over the sheet's middle plane, as that lies about the atom. The solid metal is hcp Co.", "empty_sheet": {"cell": "Ti16S30", "unstrained_lattice_constant_A": 3.411, "faces_are_alike": true, "widest_straight_channel_radius_to_the_nuclei_A": 2.22, "cell_moment_muB": {"r²SCAN+rVV10": 4.0, "HSE06+rVV10": 4.0, "rev-vdW-DF2": 3.29, "RPBE": 3.78}, "work_function_of_the_upper_face_eV": 5.61, "about": "This is the lowest form that was found from starts near the plain cut. One whose atoms have hopped to other sites could be lower.", "largest_move_as_the_opening_relaxed_A": 0.51}, "free_atom_moment_muB": {"r²SCAN+rVV10": 3.0, "HSE06+rVV10": 3.0, "rev-vdW-DF2": 3.0, "RPBE": 3.0}, "outcome": "In its deepest minimum the guest has opened a bond of the sheet, and pushed one S 2.5 Å from its site. That minimum still counts, as each atom keeps at least half of its bonds.", "energies": {"barrier_from_above_eV": {"r²SCAN+rVV10": 1.32, "HSE06+rVV10": 1.03, "rev-vdW-DF2": 1.5, "RPBE": 1.46}, "top_over_the_free_atom_eV": {"r²SCAN+rVV10": -2.96, "HSE06+rVV10": -2.46, "rev-vdW-DF2": -3.16, "RPBE": -2.37}, "top_over_the_deepest_minimum_eV": {"r²SCAN+rVV10": 1.34, "HSE06+rVV10": 0.87, "rev-vdW-DF2": 1.64, "RPBE": 1.56}, "top_over_the_solid_metal_eV": {"r²SCAN+rVV10": 1.93}, "deepest_minimum_over_an_adatom_on_the_perfect_sheet_eV": {"HSE06+rVV10": -0.11, "rev-vdW-DF2": -0.34, "RPBE": -0.21}, "top_over_an_adatom_on_the_perfect_sheet_eV": {"r²SCAN+rVV10": 1.26, "HSE06+rVV10": 0.76, "rev-vdW-DF2": 1.3, "RPBE": 1.35}}, "rates": {"about": "log₁₀ of the passages a second of an atom at the upper landing, by Arrhenius's law with an assumed, and not calculated, attempt frequency of 10¹³ per second. It leaves out getting away on the far side, and the atom's leaving by easier ways.", "at_100_C": {"r²SCAN+rVV10": -4.8, "HSE06+rVV10": -0.9, "rev-vdW-DF2": -7.3, "RPBE": -6.7, "spread_in_decades": 6.3}, "at_400_C": {"r²SCAN+rVV10": 3.1, "HSE06+rVV10": 5.3, "rev-vdW-DF2": 1.8, "RPBE": 2.1, "spread_in_decades": 3.5}}, "landing_from_above": {"height_A": 1.47, "nearest_neighbours_A": {"S": [2.09, 2.17, 2.17], "Ti": [2.59, 2.64, 2.79]}, "guest_hirshfeld_moment_muB": 1.53, "guest_bader_charge_e": 0.43, "sheet_bonds_opened": ["S–Ti from 2.51 to 4.12 Å"], "sheet_bonds_made": ["S–Ti from 4.40 to 2.51 Å"], "largest_move_of_a_sheet_atom_A": 2.4, "cell_moment_muB": {"r²SCAN+rVV10": 3.0, "HSE06+rVV10": 3.0, "rev-vdW-DF2": 2.84, "RPBE": 2.99}, "work_function_of_the_upper_face_eV": 5.44}, "deepest_minimum": {"height_A": 1.33, "nearest_neighbours_A": {"S": [2.08, 2.11, 2.17], "Ti": [2.52, 2.59, 2.65]}, "guest_hirshfeld_moment_muB": 1.24, "guest_bader_charge_e": 0.29, "sheet_bonds_opened": ["S–Ti from 2.51 to 4.11 Å"], "sheet_bonds_made": ["S–Ti from 4.40 to 2.53 Å"], "largest_move_of_a_sheet_atom_A": 2.54, "cell_moment_muB": {"r²SCAN+rVV10": 3.0, "HSE06+rVV10": 3.0, "rev-vdW-DF2": 2.55, "RPBE": 2.93}, "work_function_of_the_upper_face_eV": 5.46}, "top_of_the_path": {"height_A": 1.12, "nearest_neighbours_A": {"S": [2.2, 2.27], "Ti": [2.57, 2.66]}, "guest_hirshfeld_moment_muB": 1.88, "guest_bader_charge_e": 0.36, "largest_move_of_a_sheet_atom_A": 0.56, "cell_moment_muB": {"r²SCAN+rVV10": 2.0, "HSE06+rVV10": 1.0, "rev-vdW-DF2": 0.83, "RPBE": 0.88}, "about_the_moments": "On the finer k-mesh r²SCAN+rVV10 gives the cell 1.56 μB, so these moments, and the splitting of any levels, come partly from the coarser one.", "work_function_of_the_upper_face_eV": 5.44, "energy_of_bending_the_sheet_alone_eV": 0.44}, "path": {"about": "From above to below, in r²SCAN+rVV10, without the finer mesh. Energies count from the landing from above, and the images' include the smearing's entropy.", "steps": [{"minimum_eV": 0.0, "height_A": 1.47, "nearest_neighbours_A": {"S": [2.09, 2.17, 2.17], "Ti": [2.59, 2.64, 2.79]}}, {"hop": "climbed", "top_eV": 1.27, "images_height_A": [1.47, 1.49, 2.15, 1.5, 1.11, 1.14, 1.39], "images_eV": [0.0, 0.37, 0.9, 0.53, 0.34, 1.27, 0.73], "images_cell_moment_muB": [3.0, 3.1, 4.5, 4.9, 4.9, 5.0, 5.0], "its_dips_relaxed": [{"minimum_eV": 0.06, "height_A": 1.6, "nearest_neighbours_A": {"S": [2.12, 2.18, 2.21], "Ti": [2.65, 2.69, 2.9]}}]}, {"minimum_eV": 0.73, "height_A": 1.39, "nearest_neighbours_A": {"S": [2.23, 2.23], "Ti": [2.56, 2.56, 3.0]}}, {"hop": "climbed", "top_eV": 1.32, "images_height_A": [1.39, 1.24, 1.12, 0.89, 0.78, 1.14, 1.33], "images_eV": [0.7, 0.91, 1.31, 0.65, 0.16, 0.02, -0.03], "images_cell_moment_muB": [1.0, 1.0, 2.0, 3.0, 3.0, 3.0, 3.0]}, {"minimum_eV": -0.02, "height_A": 1.33, "nearest_neighbours_A": {"S": [2.08, 2.11, 2.17], "Ti": [2.52, 2.59, 2.65]}}, {"hop": "climbed", "top_eV": 1.21, "images_height_A": [1.33, 1.11, 0.63, 0.32, -0.0, -0.36, -0.64, -0.9, -1.33], "images_eV": [-0.03, 0.03, 0.22, 0.68, 1.2, 0.67, 0.22, 0.04, -0.03], "images_cell_moment_muB": [3.0, 3.0, 3.0, 3.0, 3.0, 3.0, 3.0, 3.0, 3.0]}, {"minimum_eV": -0.02, "height_A": -1.33, "nearest_neighbours_A": {"S": [2.08, 2.11, 2.17], "Ti": [2.52, 2.59, 2.65]}}, {"hop": "a copy of another by symmetry", "top_eV": 1.32, "images_height_A": [-1.33, -1.14, -0.78, -0.89, -1.12, -1.24, -1.39], "images_eV": [-0.03, 0.02, 0.16, 0.65, 1.31, 0.91, 0.7], "images_cell_moment_muB": [3.0, 3.0, 3.0, 3.0, 2.0, 1.0, 1.0]}, {"minimum_eV": 0.73, "height_A": -1.39, "nearest_neighbours_A": {"S": [2.23, 2.23], "Ti": [2.56, 2.56, 3.0]}}, {"hop": "a copy of another by symmetry", "top_eV": 1.27, "images_height_A": [-1.39, -1.14, -1.11, -1.5, -2.15, -1.49, -1.47], "images_eV": [0.73, 1.27, 0.34, 0.53, 0.9, 0.37, 0.0], "images_cell_moment_muB": [5.0, 5.0, 4.9, 4.9, 4.5, 3.1, 3.0], "its_dips_relaxed": [{"minimum_eV": 0.06, "height_A": -1.6, "nearest_neighbours_A": {"S": [2.12, 2.18, 2.21], "Ti": [2.65, 2.69, 2.9]}}]}, {"minimum_eV": 0.0, "height_A": -1.47, "nearest_neighbours_A": {"S": [2.09, 2.17, 2.17], "Ti": [2.59, 2.64, 2.79]}}], "crosses_this_far_from_the_axis_A": 0.0}, "structures": {"about": "Cartesian positions in Å, from r²SCAN+rVV10, of the guest and of 24 of the sheet's atoms about its way.", "cell": [[13.645, 0.0, 0.0], [-6.822, 11.817, 0.0], [0.0, 0.0, 17.0]], "empty": ["Ti -1.10 1.92 0.00", "Ti -2.64 4.57 0.00", "S -0.89 3.58 1.48", "S -2.65 2.56 -1.48", "Ti 2.64 -4.57 0.00", "Ti 1.10 -1.92 0.00", "S 2.65 -2.56 1.48", "S 0.89 -3.58 -1.48", "Ti 2.85 1.65 -0.14", "S 4.23 0.52 1.38", "S 2.38 -0.47 -1.25", "Ti 0.89 4.48 -0.01", "S 2.57 3.41 1.38", "S 0.79 2.30 -1.25", "Ti 4.32 -1.47 -0.01", "S 4.38 2.52 -1.50", "S -4.38 -2.52 1.50", "Ti -4.32 1.47 0.01", "S -2.38 0.47 1.25", "S -4.23 -0.52 -1.38", "Ti -0.89 -4.48 0.01", "Ti -2.85 -1.65 0.14", "S -0.79 -2.30 1.25", "S -2.57 -3.41 -1.38"], "landing_from_above": ["Co 2.64 -0.48 1.58", "Ti -0.88 1.85 -0.15", "Ti -2.58 4.49 -0.14", "S -0.80 3.54 1.30", "S -2.52 2.50 -1.60", "Ti 2.64 -4.61 -0.02", "Ti 0.84 -2.10 0.55", "S 2.70 -2.64 1.77", "S 0.88 -3.34 -1.31", "Ti 2.69 1.76 -0.07", "S 4.39 0.65 1.41", "S 0.88 0.19 0.51", "Ti 0.92 4.53 -0.23", "S 2.57 3.52 1.32", "S 0.93 2.51 -1.56", "Ti 4.59 -1.59 0.27", "S 4.32 2.44 -1.56", "S -4.36 -2.57 1.48", "Ti -4.25 1.44 -0.12", "S -2.35 0.48 1.12", "S -4.20 -0.57 -1.45", "Ti -0.92 -4.58 -0.04", "Ti -2.82 -1.66 0.15", "S -1.05 -2.64 1.61", "S -2.51 -3.39 -1.41"], "deepest_minimum": ["Co -0.90 -0.49 1.44", "Ti -0.89 1.75 0.02", "Ti -2.59 4.49 -0.15", "S -0.79 3.54 1.34", "S -2.50 2.42 -1.50", "Ti 2.70 -4.55 -0.03", "Ti 0.96 -2.10 0.63", "S 2.87 -2.67 1.65", "S 0.91 -3.28 -1.28", "Ti 2.65 1.83 -0.12", "S 4.15 0.47 1.15", "S 0.97 0.20 0.76", "Ti 0.88 4.53 -0.23", "S 2.59 3.55 1.30", "S 0.83 2.45 -1.52", "Ti 4.59 -1.67 0.17", "S 4.28 2.48 -1.60", "S -4.35 -2.55 1.46", "Ti -4.27 1.47 -0.10", "S -2.66 0.64 1.42", "S -4.17 -0.52 -1.44", "Ti -0.86 -4.58 -0.04", "Ti -2.80 -1.58 0.17", "S -0.96 -2.64 1.74", "S -2.47 -3.32 -1.37"], "top_of_the_path": ["Co -0.28 -0.22 1.15", "Ti -0.96 1.93 -0.26", "Ti -2.62 4.52 -0.07", "S -0.83 3.50 1.33", "S -2.66 2.56 -1.60", "Ti 2.67 -4.65 0.02", "Ti 1.09 -2.14 0.14", "S 2.70 -2.67 1.60", "S 0.89 -3.67 -1.47", "Ti 2.78 1.74 -0.09", "S 4.19 0.57 1.41", "S 1.97 -0.36 -0.87", "Ti 0.90 4.55 -0.11", "S 2.53 3.49 1.39", "S 0.90 2.52 -1.48", "Ti 4.33 -1.50 0.15", "S 4.36 2.53 -1.47", "S -4.37 -2.50 1.52", "Ti -4.32 1.50 -0.10", "S -2.34 0.55 1.21", "S -4.21 -0.54 -1.38", "Ti -0.88 -4.57 -0.01", "Ti -2.83 -1.63 0.18", "S -0.82 -2.41 1.46", "S -2.52 -3.37 -1.35"]}, "run_times": ["relaxation with r²SCAN+rVV10 in our DFT code (3 atoms): 6 s on 8 vCPUs (AMD EPYC).", "starting structures, relaxed by the learned potential PET-MAD-S 1.6 (46 atoms): 52 s on 4 vCPUs (AMD EPYC).", "r²SCAN+rVV10 relaxations in our DFT code, with searches for lower electronic states, 25 runs (46 to 47 atoms): 158 to 1,286 s each on 16 vCPUs (AMD EPYC, Intel Xeon).", "a search for resting places and paths, by the learned potential PET-MAD-S 1.6 (47 atoms): 319 s on 8 vCPUs (Intel Xeon).", "r²SCAN+rVV10 climbing elastic band in our DFT code, with a search for lower electronic states at its top, 3 runs (47 atoms): 1,967 to 4,258 s each on 16 vCPUs (AMD EPYC).", "single points in our DFT code, with searches for lower electronic states, by r²SCAN+rVV10, rev-vdW-DF2, RPBE, 6 runs (1 to 47 atoms): 174 to 1,229 s each on 16 vCPUs (AMD EPYC, Intel Xeon 6975P-C).", "HSE06+rVV10 single point in our DFT code, started from r²SCAN+rVV10's, with searches for lower electronic states, 4 runs (1 to 47 atoms): 36 to 96 s each on one H200.", "single points in our DFT code, with searches for lower electronic states, by r²SCAN+rVV10 (46 atoms): 176 s on 16 vCPUs (AMD EPYC).", "HSE06+rVV10 single point in our DFT code, started from r²SCAN+rVV10's, with searches for lower electronic states (46 atoms): 2,455 s on 16 vCPUs (AMD EPYC).", "r²SCAN+rVV10 relaxation of the solid metal in our DFT code (2 atoms): 12 s on 8 vCPUs (AMD EPYC)."]}